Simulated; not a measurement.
{"formula": "NaBO2", "space_group": "R-3c", "property": "relaxed structure and ground state", "method": {"name": "PBE", "program": "dft", "in_general": "The crystal is relaxed with density functional theory in a plane-wave PAW code, using PBE, a GGA functional, with spin. DFT starts from a learned potential's guess (PET-MAD or PET-OMat) where that lies near the starting structure, and from the starting structure too where the guess goes far. A few collinear magnetic orders are tried wherever a moment survives, and the relaxation keeps the starting symmetry unless such an order lowers it. All this is at 0 K, for perfectly ordered crystals, without zero-point energy, spin–orbit coupling, a Hubbard U or long-range dispersion forces."}, "structure": {"cell": {"a": 11.988, "c": 6.602}, "sites": [["Na", "18e", 0.4369, 0, 0.25], ["B", "18e", 0.1208, 0, 0.25], ["O", "18e", 0.2307, 0, 0.25], ["O", "18e", 0.8837, 0, 0.25]], "relaxed_in": "PBE", "starting_structure": "a calculated one from the Materials Project", "before_relaxation": {"space_group": "R-3c", "cell": {"a": 11.839, "c": 6.311}, "sites": [["Na", "18e", 0.4368, 0, 0.25], ["B", "18e", 0.1218, 0, 0.25], ["O", "18e", 0.2323, 0, 0.25], ["O", "18e", 0.8832, 0, 0.25]]}}, "values": {"volume_Å3_per_atom": 11.41, "density_g_per_cm3": 2.39, "formation_energy_eV_per_atom": -2.256, "band_gap_eV": 4.1, "least_direct_gap_eV": 4.1, "magnetic_order": "none"}, "notes_on_the_results": {"notes": ["Relaxed NaBO₂: space group R-3c, 24 atoms in the primitive cell, 11.41 Å³ per atom, 2.39 g/cm³", "Neighbours: Na has 7 O at 2.47 to 2.63 Å. B has 3 O (1 at 1.32 and 2 at 1.42 Å). O1 has 1 B at 1.32 Å and 5 Na (1 at 2.47, 2 at 2.52 and 2 at 2.63 Å). O2 has 2 B at 1.42 Å (124° apart) and 2 Na at 2.51 Å. The shortest Na–B distance is 2.88 Å and Na–Na 3.08 Å.", "Formation energy: −2.256 eV per atom, from bcc Na (space group Im-3m), α-rhombohedral B (space group R-3m) and O₂ molecules.", "Magnetism: no moments survive from a start with parallel spins.", "Band gap (PBE): 4.10 eV, direct, at Γ."]}, "run_times": {"this_calculation": ["The learned potential PET-MAD, first guess at the structure, which DFT may not use (24 atoms): 12 s on 4 vCPUs (Intel Xeon).", "PBE single point, 2 runs (24 atoms): 7 s (54 k-points, spin-polarised) and 9 s (175 k-points) on 4 vCPUs (AMD EPYC).", "PBE relaxation (24 atoms, 54 k-points, 8 steps): 10 s on 4 vCPUs (AMD EPYC).", "PBE single point with band energies, 2 runs (24 atoms, 32 k-points): 5 s (bands at 3 k-points) and 9 s (bands at 48 k-points) on 4 vCPUs (AMD EPYC).", "Together these used 3.5 vCPU-minutes."]}}